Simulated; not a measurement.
{"formula": "Tl2Mg2Mo3O12", "space_group": "P2_13", "property": "relaxed structure and formation energy", "method": {"name": "r²SCAN", "program": "our DFT code", "known_error": "On oxides and halides in our tests, it missed measured formation enthalpies by 0.07 eV per atom and volumes by 1% on average. Its competing phases and elements may have used any of our builds. Put on one zero, their energies agreed within 0.13 meV per atom in nine of ten, but about one magnetic run in fifty ended in another state."}, "notes": ["A learned potential took the relaxation's first steps, and DFT finished it. No distortion of lower symmetry was looked for, except any that an order of spins or orbitals brings, so the crystal may be unstable against one.", "The values with spin–orbit coupling rest on a further run, with no atom moved. All the others leave it out. In our tests on six compounds, our DFT code and VASP differed by 0.01 eV per atom on average in the coupling's effect on the formation energy.", "The hull is built from a list of measured and predicted phases of these elements, in the same method. Most of those were relaxed by a learned potential and then loosely by DFT, which in a few left the potential's cell as it was.", "In our tests the cohesive energies of 22 transition metals missed by 0.4 eV per atom on average, and a compound carries its elements' errors in proportion.", "Without spin–orbit coupling, which lowers free atoms of Tl, Pb, Bi and Po, the cohesive energy is too high.", "A label such as Tl1 counts that element's sites, in the structure's order.", "The formation energy is relative to hcp Tl, hcp Mg, bcc Mo and O₂ molecules.", "Our list of phases has no other structure of this formula, so none was compared.", "In a wide-gap oxide of Ti, V, Nb, Ta, Mo or W, the gap in r²SCAN is typically 0 to 15% below the measured edge of absorption, by our tests.", "With spin–orbit coupling a gap in r²SCAN is usually too narrow, so it needn't be nearer the real one than the gap without."], "caution": "Some of these results are doubtful; see the notes after them.", "values": {"formation_energy_eV_per_atom": -2.195, "energy_above_hull_meV_per_atom": 0, "cohesive_energy_eV_per_atom": 5.28, "band_gap_eV": 4.31, "gap_is_direct": false, "least_direct_gap_eV": 4.32, "density_g_per_cm3": 4.99, "volume_Å3_per_atom": 16.41, "magnetic_order": "none", "formation_energy_with_spin_orbit_eV_per_atom": -2.174, "band_gap_with_spin_orbit_eV": 4.05, "least_direct_gap_with_spin_orbit_eV": 4.05, "dimensions_of_bonding": 3, "is_polar": false, "nearest_neighbours_Å": {"Mo–O": 1.75, "Mg–O": 2.04, "Tl–O": 2.93}, "neighbours": {"Tl1": "9 O (3 at 3.00, 3 at 3.08 and 3 at 3.36 Å) [3 more O at 3.78 Å]", "Tl2": "6 O (3 at 2.93 and 3 at 3.36 Å) [6 more O at 3.67 to 3.69 Å]", "Mg1": "6 O (3 at 2.04 and 3 at 2.06 Å) [MgO₆ octahedron, angles 84 to 98°]", "Mg2": "6 O (3 at 2.07 and 3 at 2.10 Å) [MgO₆ octahedron]", "Mo": "4 O at 1.75 to 1.78 Å [MoO₄ tetrahedron, angles 106 to 113°]", "O1, O3 and O4": "1 Mo at 1.75 to 1.78 Å, 1 Mg at 2.04 to 2.10 Å and 1 Tl at 2.93 to 3.08 Å", "O2": "1 Mo at 1.77 Å, 1 Mg at 2.07 Å and 2 Tl at 3.36 Å"}, "shortest_distances_of_other_pairs_Å": {"Mg–Mo": 3.51, "Tl–Mo": 3.75}, "lowest_mixture_of_other_formulas": [{"formula": "MgMoO4", "space_group": "C2/m", "share_of_atoms": 0.632, "formation_energy_eV_per_atom": -2.492, "structure_is_from": "the Materials Project"}, {"formula": "Tl2MoO4", "space_group": "C2", "share_of_atoms": 0.368, "formation_energy_eV_per_atom": -1.676, "structure_is_from": "the Materials Project"}], "energy_above_that_mixture_meV_per_atom": -4}, "structure": {"cell": {"a": 10.764}, "sites": [["Tl", "4a", 0.0806, 0.0806, 0.0806], ["Tl", "4a", 0.3054, 0.3054, 0.3054], ["Mg", "4a", 0.588, 0.588, 0.588], ["Mg", "4a", 0.8637, 0.8637, 0.8637], ["Mo", "12b", 0.0489, 0.7225, 0.1291], ["O", "12b", -0.004, 0.067, 0.3532], ["O", "12b", 0.0215, 0.954, 0.8018], ["O", "12b", 0.0271, 0.7931, 0.2754], ["O", "12b", 0.0753, 0.2047, 0.7309]], "relaxed_in": "r²SCAN", "before_relaxation": {"source": "a calculated one from the Materials Project", "space_group": "P2_13", "cell": {"a": 11}, "sites": [["Tl", "4a", 0.0841, 0.0841, 0.0841], ["Tl", "4a", 0.3098, 0.3098, 0.3098], ["Mg", "4a", 0.5889, 0.5889, 0.5889], ["Mg", "4a", 0.8643, 0.8643, 0.8643], ["Mo", "12b", 0.0471, 0.7225, 0.1278], ["O", "12b", 0.0049, 0.0697, 0.3526], ["O", "12b", 0.0207, 0.9553, 0.8044], ["O", "12b", 0.0305, 0.7955, 0.2724], ["O", "12b", 0.0739, 0.2024, 0.7228]]}}, "notes_on_the_results": {"notes": ["Through its 9 O, Tl1 shares a face with 1 Mg, edges with 3 Mg and 3 Mo, and corners with 3 Tl and 3 Mo. Through its 6 O, Tl2 shares edges with 3 Mg, and corners with 3 Tl (Tl–O–Tl 103°) and 6 Mo. Through its 6 O, Mg1 shares edges with 3 Tl, and corners with 6 Mo. Through its 6 O, Mg2 shares a face with 1 Tl, edges with 3 Tl, and corners with 6 Mo. Through its 4 O, Mo shares an edge with 1 Tl, and corners with 3 Tl and 4 Mg.", "The relaxed crystal is itself among the listed phases, one from the Materials Project, and the Materials Project or the COD lists a sample in its space group.", "No moments survive from a start with parallel spins.", "The band gap is indirect, from a point near k = (0.22, 0, 0) to a point near k = (0.39, 0.06, 0.28). At their nearest, the two edges' k-points lie 0.19 Å⁻¹ apart. The least direct gap lies at a point near k = (0.38, 0, 0). Here k is in the reciprocal axes of the conventional cell.", "Its band edges weren't searched for again with spin–orbit coupling, so its gap with that may be too wide."]}, "run_times": {"relaxation_and_ground_state": ["The learned potential PET-MAD, first guess at the structure, which DFT may not use (76 atoms): 25 s on 4 vCPUs (AMD EPYC).", "Our DFT code, r²SCAN single point (76 atoms, 3×3×3 k-mesh, spin-polarised): 20 s on 16 vCPUs (AMD EPYC).", "Our DFT code, r²SCAN single point (76 atoms, 2×2×2 k-mesh): 80 s on 4 vCPUs (Intel Xeon).", "Our DFT code, r²SCAN relaxation, 2 runs (76 atoms): 15 s (32 k-points, 2 steps) and 48 s (3×3×3 k-mesh, 6 steps) on 16 vCPUs.", "Our DFT code, r²SCAN single point with band energies, 3 runs (76 atoms, 3×3×3 k-mesh): from 18 s (bands at 7 k-points) to 1.7 min (bands at 23 k-points) on 16 vCPUs, summing to 2.6 min.", "Our DFT code, r²SCAN+SOC single point with band energies, 2 runs (76 atoms, 2×2×2 k-mesh, bands at 10 k-points): 3.0 to 3.8 min each on 16 vCPUs (Intel Xeon).", "Together these used 3.0 vCPU-hours."]}}